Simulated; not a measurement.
{"material": "amorphous SiO₂/largely crystalline HfO₂ with an oxide layer of 75% Te and 25% Dy", "family": "dipole layers between amorphous silica and largely crystalline hafnia", "design": {"dopant": "Te", "codopant": "Dy", "share": 25}, "added_cations_1e14_per_cm2": {"Dy": 1.81, "Te": 5.44}, "method": "Learned potentials made this structure. NEP89 quenched the two films, and PET-MAD relaxed them, and then, with every mass set to 25 u, melted the middle of the stack at 5000 K, held it at 3200 K for 4.5 ps, cooled it to 1400 K in 9 ps and then to 100 K, and relaxed it. r²SCAN in our DFT code at 500 eV (PAW, Γ point, dipole correction) then relaxed it for up to 12 steps, towards 0.12 eV/Å. Atoms tagged 0 stayed where the potentials put them, and those tagged 2 moved as one body. The undoped stacks' and crystalline oxides' values were calculated beforehand in our DFT code, with the same PAW files. A threshold shift is the vacuum step of a blank, which is the same stack with a layer of HfO₂, less this stack's. The learned potential is poor for open 4f shells, so it melted Y in place of Dy, and only the DFT relaxation tells the two apart. There Dy is trivalent, with its 4f electrons held in the core, so their levels are left out of the gap.", "check_against_measurements": "This method missed its check: for six elements, differences between mean shifts were 0.32 V off, where 0.25 was allowed and predicting no change gives 0.44. That supports a large change's direction, and not its size. The other quantities are unchecked. Measured with Dy alone, in other stacks: about −0.25 V from a 1 nm cap, of which an unknown share reached the interface (Van Elshocht et al., Journal of Vacuum Science and Technology B 27, 209, 2009). No measured shift was compared for Te.", "limits": "There is no silicon channel, gate metal or fixed charge, and the layer was put at the interface by hand. The potentials have no explicit long-range electrostatics. PET-MAD's energies favour large dipoles more than r²SCAN's do, so it probably exaggerates differences between layers. The slab's free faces can set its gap. The melt's height is fixed by an assumed volume for each oxide, which the added thickness mostly repeats.", "note": "This is one small glass. Its step scatters from glass to glass by 0.6 to 1.2 V, depending on the layer, so only the mean of many is a prediction. A state's shares are as our DFT code divides it among the atoms, and another division would give other shares.", "caution": "Some of these results are doubtful; see the notes after them.", "zero_of_the_shifts": "The blank only adds HfO₂ to HfO₂, which should shift nothing, yet its vacuum step lies 0.26 ± 0.05 V from that of the stack with no layer, for an unknown cause. So the zero of these shifts is unsure by about that much, and those from the blank were mostly more negative than the measured ones.", "threshold_shift_of_all_cells_V": {"mean": -0.775, "standard_error": 0.076, "cells": 127, "mean_from_the_stack_with_no_layer": -0.503}, "r2SCAN": {"vacuum_step_hafnia_less_silica_eV": -1.632, "slab_gap_eV": 3.337, "highest_filled_state_shares": {"O": 0.84, "Si": 0.01, "Hf": 0.01, "Te": 0.14, "Dy": 0.0}, "lowest_empty_state_shares": {"O": 0.43, "Si": 0.02, "Hf": 0.01, "Te": 0.53, "Dy": 0.01}, "threshold_shift_V": 0.836, "largest_force_left_eV_per_angstrom": 0.067, "dopants": {"Dy": {"effective_coordination_number": 5.41, "oxygen_bond_angstrom": 2.271, "share_of_its_oxygens_on_Si": 0.33, "share_of_its_oxygens_on_Hf": 0.42}, "Te": {"effective_coordination_number": 3.38, "oxygen_bond_angstrom": 1.947, "share_of_its_oxygens_on_Si": 0.43, "share_of_its_oxygens_on_Hf": 0.38}}, "Si_O_Si_bridges": 41, "oxygens_on_one_Si": 14, "O_O_bonds": 0}, "structure_from_the_learned_potentials": {"cell_angstrom": [10.5, 10.5, 30.0], "elements": "O Si O O Si O O O Si O O O Si Si O O Si O O Si Si Si O O O O O O O Si Si O O Si O Si Si O Si O O O O O O O Si O O Si O Si O Si O Si O O O Si O O O Si O O Si Si O O O O O O Hf O O Hf O Hf O Hf O O Hf O O O O O O Hf O O Hf Hf O O Hf O Hf O O O O O O Hf Hf Hf O Hf O Hf Hf O Hf O O O O Hf O O O Hf Hf O O Hf O O O Hf O O Hf O O O Hf O O O O O O Te O Te O O Te O O O Te O O Te Dy O O Te O Dy O", "tags": "11101001111001111000000001101101110011010000100011111010011010010000101122212222121121212211212111112211211111222112112211221221122212111222122111111111111111111111111", "positions_angstrom": [[2.394, 1.75, 15.785], [9.65, 9.007, 12.329], [5.958, 6.177, 9.213], [5.727, 4.44, 7.446], [4.564, 8.741, 11.548], [9.86, 3.636, 6.046], [4.069, 10.345, 7.784], [7.41, 7.809, 10.415], [1.932, 1.514, 11.05], [6.769, 3.961, 9.967], [5.687, 7.94, 12.401], [3.89, 1.062, 5.442], [5.192, 7.603, 6.23], [7.26, 1.917, 13.265], [1.591, 7.483, 10.304], [3.223, 5.751, 9.293], [1.629, 6.154, 9.386], [2.062, 2.992, 5.795], [9.553, 6.292, 6.204], [6.739, 4.906, 8.603], [4.602, 10.347, 6.239], [10.162, 10.208, 6.672], [0.714, 2.523, 7.982], [4.682, 3.587, 5.358], [3.867, 2.398, 7.7], [0.499, 8.077, 12.568], [2.021, 1.023, 12.57], [0.279, 1.008, 5.874], [9.551, 2.794, 9.79], [8.482, 8.626, 9.537], [3.622, 2.554, 6.081], [0.558, 5.105, 9.955], [7.208, 1.128, 11.841], [7.162, 7.391, 11.963], [6.201, 0.14, 6.407], [4.479, 6.776, 9.074], [1.899, 7.654, 11.895], [1.452, 3.097, 11.13], [4.22, 1.172, 8.726], [3.184, 1.259, 9.989], [7.399, 4.626, 5.47], [4.439, 8.884, 5.532], [8.222, 4.952, 7.917], [5.248, 6.187, 5.435], [5.707, 1.186, 9.404], [1.017, 6.368, 7.911], [5.783, 4.693, 5.853], [9.318, 7.638, 8.54], [9.564, 4.277, 11.864], [2.19, 3.063, 16.792], [5.034, 10.276, 11.498], [5.762, 1.134, 11.034], [0.683, 0.905, 10.217], [8.778, 4.847, 6.37], [8.373, 8.074, 12.813], [7.301, 9.563, 6.909], [8.658, 9.953, 6.131], [3.162, 4.275, 16.297], [3.076, 8.737, 12.191], [10.303, 7.266, 7.295], [9.817, 10.271, 13.274], [10.142, 0.188, 8.226], [4.367, 7.405, 7.6], [0.065, 3.77, 10.667], [7.586, 9.566, 8.512], [0.325, 8.695, 6.641], [10.347, 1.604, 8.993], [0.586, 2.57, 6.366], [2.523, 6.239, 12.422], [6.732, 8.081, 6.507], [9.412, 9.291, 10.706], [4.413, 8.013, 10.11], [8.78, 9.452, 22.628], [5.281, 6.729, 22.827], [1.782, 8.203, 24.213], [0.578, 3.088, 17.023], [3.523, 1.807, 24.637], [0.028, 0.367, 23.107], [5.274, 4.2, 22.63], [0.028, 5.616, 23.114], [0.287, 8.21, 20.39], [5.283, 8.202, 24.217], [3.552, 5.34, 21.007], [4.789, 10.198, 18.698], [7.029, 0.365, 23.114], [7.017, 10.176, 20.832], [7.027, 1.805, 24.642], [0.224, 2.856, 20.039], [0.031, 9.498, 24.58], [1.779, 6.728, 22.825], [4.431, 9.871, 15.458], [8.845, 3.757, 20.435], [1.777, 1.479, 22.821], [8.8, 5.196, 18.96], [8.775, 2.952, 24.218], [1.675, 9.657, 20.514], [8.819, 2.237, 13.796], [3.835, 3.926, 13.355], [4.985, 5.355, 16.679], [1.734, 5.702, 19.13], [1.775, 2.951, 24.214], [7.034, 9.498, 24.59], [5.555, 2.357, 18.987], [3.561, 0.205, 20.954], [3.53, 7.059, 24.637], [4.567, 6.062, 14.853], [3.19, 8.268, 20.297], [5.455, 3.807, 20.59], [10.394, 1.63, 18.267], [3.619, 6.574, 19.367], [0.027, 1.804, 24.638], [3.529, 5.616, 23.112], [8.78, 6.729, 22.826], [3.646, 1.394, 19.153], [1.835, 4.068, 20.448], [8.778, 1.482, 22.824], [10.315, 6.606, 19.282], [5.569, 7.685, 19.532], [3.533, 9.501, 24.588], [0.032, 7.056, 24.641], [4.802, 1.744, 16.717], [8.892, 9.448, 20.464], [5.286, 9.449, 22.632], [5.279, 1.478, 22.828], [6.919, 5.392, 20.917], [8.782, 8.202, 24.214], [7.028, 5.614, 23.115], [0.006, 5.255, 20.995], [6.501, 6.655, 17.129], [3.528, 0.365, 23.111], [7.018, 4.247, 24.591], [1.785, 9.45, 22.627], [5.174, 5.107, 18.925], [5.275, 2.953, 24.216], [9.448, 10.174, 18.609], [10.457, 0.187, 21.039], [5.161, 9.37, 20.489], [8.769, 4.201, 22.633], [7.032, 7.055, 24.642], [1.775, 4.2, 22.631], [7.048, 6.311, 19.062], [0.02, 4.247, 24.587], [3.524, 4.25, 24.588], [2.633, 2.964, 18.385], [1.748, 0.486, 18.958], [0.526, 3.531, 14.105], [6.52, 3.88, 16.8], [5.762, 4.35, 11.663], [7.412, 9.4, 17.135], [9.281, 9.289, 16.778], [3.878, 6.953, 17.426], [8.387, 7.652, 19.759], [4.353, 1.155, 14.933], [7.168, 5.796, 12.146], [6.918, 3.523, 13.002], [3.571, 2.807, 20.657], [2.919, 5.296, 14.133], [10.162, 7.689, 17.622], [7.154, 2.857, 20.925], [9.321, 4.146, 13.713], [0.576, 1.232, 14.218], [10.155, 0.643, 16.43], [6.423, 1.288, 14.487], [6.714, 2.14, 17.457], [5.053, 2.476, 11.592], [5.362, 8.699, 17.067], [8.562, 2.475, 18.643]]}, "structure_after_r2SCAN": {"cell_angstrom": [10.5, 10.5, 30.0], "elements": "O Si O O Si O O O Si O O O Si Si O O Si O O Si Si Si O O O O O O O Si Si O O Si O Si Si O Si O O O O O O O Si O O Si O Si O Si O Si O O O Si O O O Si O O Si Si O O O O O O Hf O O Hf O Hf O Hf O O Hf O O O O O O Hf O O Hf Hf O O Hf O Hf O O O O O O Hf Hf Hf O Hf O Hf Hf O Hf O O O O Hf O O O Hf Hf O O Hf O O O Hf O O Hf O O O Hf O O O O O O Te O Te O O Te O O O Te O O Te Dy O O Te O Dy O", "tags": "11101001111001111000000001101101110011010000100011111010011010010000101122212222121121212211212111112211211111222112112211221221122212111222122111111111111111111111111", "positions_angstrom": [[2.54, 1.511, 15.409], [9.663, 9.006, 12.265], [5.953, 6.162, 9.226], [5.727, 4.44, 7.446], [4.61, 8.746, 11.539], [9.86, 3.636, 6.046], [4.069, 10.345, 7.784], [7.398, 7.816, 10.401], [1.947, 1.502, 11.019], [6.794, 3.946, 9.953], [5.727, 7.966, 12.422], [3.89, 1.062, 5.442], [5.192, 7.603, 6.23], [7.367, 1.894, 13.115], [1.592, 7.563, 10.219], [3.225, 5.758, 9.295], [1.639, 6.179, 9.377], [2.062, 2.992, 5.795], [9.553, 6.292, 6.204], [6.739, 4.906, 8.603], [4.602, 10.347, 6.239], [10.162, 10.208, 6.672], [0.714, 2.523, 7.982], [4.682, 3.587, 5.358], [3.867, 2.398, 7.7], [0.525, 8.103, 12.516], [2.088, 0.941, 12.502], [0.279, 1.008, 5.874], [9.551, 2.789, 9.79], [8.476, 8.619, 9.518], [3.622, 2.554, 6.081], [0.598, 5.117, 9.971], [7.329, 1.148, 11.667], [7.181, 7.385, 11.946], [6.201, 0.14, 6.407], [4.479, 6.776, 9.074], [1.914, 7.695, 11.81], [1.404, 3.061, 11.148], [4.22, 1.172, 8.726], [3.205, 1.277, 9.981], [7.399, 4.626, 5.47], [4.439, 8.884, 5.532], [8.222, 4.952, 7.917], [5.248, 6.187, 5.435], [5.732, 1.181, 9.336], [1.017, 6.368, 7.911], [5.783, 4.693, 5.853], [9.318, 7.638, 8.54], [9.544, 4.34, 11.82], [2.333, 2.846, 16.388], [5.106, 10.279, 11.465], [5.841, 1.124, 10.953], [0.703, 0.889, 10.189], [8.778, 4.847, 6.37], [8.413, 8.047, 12.783], [7.301, 9.563, 6.909], [8.658, 9.953, 6.131], [3.319, 4.043, 15.919], [3.113, 8.738, 12.164], [10.303, 7.266, 7.295], [9.786, 10.314, 13.146], [10.142, 0.188, 8.226], [4.367, 7.405, 7.6], [0.056, 3.786, 10.654], [7.586, 9.566, 8.512], [0.325, 8.695, 6.641], [10.347, 1.604, 8.993], [0.586, 2.57, 6.366], [2.496, 6.235, 12.237], [6.732, 8.081, 6.507], [9.42, 9.284, 10.659], [4.455, 8.012, 10.11], [9.008, 9.105, 22.027], [5.508, 6.382, 22.226], [2.009, 7.856, 23.612], [0.724, 2.788, 16.577], [3.75, 1.461, 24.036], [0.255, 0.02, 22.506], [5.502, 3.853, 22.03], [0.255, 5.269, 22.513], [0.534, 7.875, 19.744], [5.51, 7.856, 23.617], [3.786, 5.008, 20.403], [5.046, 9.884, 18.098], [7.256, 0.018, 22.513], [7.254, 9.832, 20.244], [7.254, 1.458, 24.041], [0.428, 2.522, 19.538], [0.258, 9.152, 23.979], [2.006, 6.382, 22.224], [4.465, 9.663, 15.005], [9.037, 3.433, 19.852], [2.005, 1.132, 22.22], [9.011, 4.848, 18.342], [9.002, 2.605, 23.617], [1.91, 9.315, 19.914], [8.889, 2.282, 13.684], [3.514, 3.765, 13.065], [5.235, 5.042, 16.108], [1.959, 5.391, 18.531], [2.003, 2.604, 23.614], [7.262, 9.152, 23.99], [5.775, 2.037, 18.463], [3.799, -0.128, 20.354], [3.758, 6.712, 24.036], [4.716, 5.781, 14.325], [3.432, 7.95, 19.685], [5.665, 3.481, 20.006], [10.569, 1.264, 17.818], [3.845, 6.253, 18.769], [0.255, 1.457, 24.037], [3.756, 5.269, 22.511], [9.007, 6.382, 22.225], [3.868, 1.082, 18.58], [2.062, 3.733, 19.853], [9.005, 1.135, 22.224], [10.532, 6.253, 18.668], [5.811, 7.363, 18.937], [3.76, 9.154, 23.988], [0.26, 6.71, 24.04], [4.88, 1.496, 16.307], [9.119, 9.079, 19.883], [5.514, 9.103, 22.031], [5.506, 1.131, 22.227], [7.148, 5.056, 20.313], [9.009, 7.856, 23.614], [7.255, 5.268, 22.514], [0.218, 4.938, 20.394], [6.742, 6.324, 16.522], [3.755, 0.018, 22.51], [7.246, 3.9, 23.991], [2.012, 9.103, 22.027], [5.4, 4.791, 18.321], [5.502, 2.606, 23.616], [9.654, 9.779, 18.036], [10.682, -0.152, 20.425], [5.4, 9.048, 19.877], [8.997, 3.855, 22.033], [7.26, 6.708, 24.042], [2.003, 3.853, 22.03], [7.279, 5.983, 18.465], [0.248, 3.9, 23.987], [3.751, 3.903, 23.988], [2.779, 2.701, 17.965], [1.992, 0.146, 18.371], [0.542, 3.649, 13.983], [6.73, 3.518, 16.232], [5.789, 4.334, 11.613], [7.631, 9.072, 16.494], [9.489, 8.974, 16.181], [4.124, 6.667, 16.847], [8.616, 7.284, 19.217], [4.377, 0.941, 14.507], [7.168, 5.788, 12.106], [6.947, 3.499, 12.936], [3.803, 2.46, 20.124], [2.878, 5.236, 13.893], [10.268, 7.305, 17.005], [7.357, 2.54, 20.386], [9.322, 4.207, 13.662], [0.574, 1.296, 14.041], [10.278, 0.393, 15.971], [6.53, 1.155, 14.267], [6.852, 1.776, 16.886], [5.131, 2.447, 11.538], [5.561, 8.401, 16.45], [8.756, 2.102, 18.132]]}, "notes_on_the_results": {"known_limit": "Where our DFT code holds a lanthanide's 4f shell in the core, it uses pslibrary's PAW files with an added f projector. That projector was set by agreement with VASP, so a repeat in VASP isn't wholly independent. "}, "run_times": ["melt and quench of 2 cells with the learned potential PET-MAD, 64 runs (167 atoms): 2,079 to 9,464 s each on 4 vCPUs (AMD EPYC, Intel Xeon).", "r²SCAN relaxation in our DFT code, 127 runs (167 atoms): 166 to 764 s each on 16 vCPUs (AMD EPYC, Intel Xeon).", "HSE06 single point in our DFT code, 4 runs (167 atoms): 463 to 773 s each on 16 vCPUs (AMD EPYC)."]}